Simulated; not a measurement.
{"formula": "Ba5SrO6", "space_group": "C2/m", "property": "point defect", "of": {"defect": "interstitial Sr"}, "method": {"name": "r²SCAN supercell at one k-point, searched from several starting structures in PBEsol, relaxed in VASP, given its energies by single points in our DFT code, corrected for its size, and set against HSE06's band edges", "program": "VASP 6.6.1 for the supercells' structures, with our DFT code for their energies, our DFT code for the band edges and the permittivity, and pydefect 0.10.1 for the correction", "known_error": "This sort of defect wasn't checked systematically, but donors' levels deeper than 0.1 eV were 0.4 eV from measured ones on average, and anion vacancies' 0.6 eV; formation energies were 0.5 eV off for Schottky and Frenkel pairs, nearly all in halides, and a like calculation of neutral oxygen vacancies was 0.8 eV off. All those tests but the oxygen vacancies' had VASP's energies for the supercells, and not our DFT code's. The cells weren't relaxed again in our DFT code, which would usually change the energies only slightly."}, "notes": ["Charges from +2 to 0 were calculated, in a supercell of 48 atoms whose images lie 10.3 Å apart. There, at one mean-value k-point, away from Γ, VASP relaxed six defect structures with PBEsol, and then, with r²SCAN, the best at each charge that the defect held. A relaxation stops, often at its first step in the second functional, once it is predicted to gain under 4 meV more in the first or 8 meV in the second, and that gain is counted. One that runs out of steps may have up to 50 meV left. The size correction (after Kumagai and Oba) uses a static permittivity of 47 to 50 by axis.", "Only its likeliest places were calculated, so a lower one may have been missed. Only the nearest neighbours are listed, so longer bonds may be left out. HSE06 often makes so wide a gap too narrow, by a few tenths of an eV or, in the widest, by over 2 eV, so levels may lie further from one edge or both than is given, and one just inside the true gap may be missed. The edges' error also passes into the formation energies of charged states, and of those with a shallow or localised carrier.", "The remaining notes are on the crystal's structure and ground state.", "The gap in r²SCAN is typically 20 to 30% too narrow, by our tests."], "caution": "Some of these results are doubtful; see the notes after them.", "structure": {"cell": {"a": 6.717, "b": 11.636, "c": 6.706, "beta": 109.49}, "sites": [["Ba", "2a", 0, 0, 0], ["Ba", "4g", 0, 0.3355, 0], ["Ba", "4h", 0, 0.1672, 0.5], ["Sr", "2d", 0, 0.5, 0.5], ["O", "4i", 0.2611, 0, 0.7452], ["O", "8j", 0.2415, 0.3398, 0.7439]], "relaxed_in": "r²SCAN", "starting_structure": "a calculated one from the Alexandria database"}, "values": {"host_band_gap_eV": 3.48, "stable_charges": [2, 1, 0], "further_charges_may_be_stable": true, "transition_levels": [{"charges": "+2/+1", "above_valence_band_eV": 3.47, "below_conduction_band_eV": 0.01, "kind": "shallow donor"}, {"charges": "+1/0", "above_valence_band_eV": 3.48, "below_conduction_band_eV": 0.0, "kind": "shallow donor"}], "formation_energy_with_fermi_level_at_valence_band_top_eV": {"+2": -2.43, "+1": 1.04, "0": 4.52}, "formation_energy_with_fermi_level_in_mid_gap_eV": 1.05, "growth_for_these_energies": {"favours_the_defect": "most", "chemical_potentials_from_elements_at_0_K_eV": {"Sr": -0.49}, "in_equilibrium_with": ["the phases into which the crystal would decompose, in its place", "solid BaO from the Materials Project", "solid SrO from the Materials Project", "solid Ba₂O from our own calculations"]}, "opposite_growth": {"chemical_potentials_from_elements_at_0_K_eV": {"Sr": -4.85}, "in_equilibrium_with": ["the phases into which the crystal would decompose, in its place", "O₂ gas at 1000 K and 1 bar", "solid SrO from the Materials Project"], "adds_to_formation_energy_eV": 4.36}}, "ground_state": {"method": "r²SCAN", "program": "our DFT code", "energy_above_hull_meV_per_atom": 13, "magnetic_order": "none"}, "notes_on_the_results": {"notes": ["Aligned by the mean electrostatic potential, HSE06's valence-band top lies 0.73 eV below r²SCAN's, and its conduction-band bottom 0.30 eV above r²SCAN's, whose gap is 2.45 eV with the supercell's settings. Unless it is said below, a deep level stays put while those edges move, so its depth changes by that edge's shift.", "The formation energies and levels are from single points in our DFT code with r²SCAN, at the same k-point, on the structures that VASP relaxed: the perfect cell's and the defect's at a charge of +2. The elements' energies are our DFT code's too, as the chemical potentials are. The structures, the spins, the orbitals that decide which states count and the band masses are VASP's. So are r²SCAN's own gap and band edges above.", "The level (+2/+1) is shallow: no deeper state of its electron was found by a search that began in PBEsol, and a hydrogen-like model with a calculated band mass of 0.48 free-electron masses binds it by roughly 0.011 eV. The level (+1/0) is shallow: no deeper state of its electron was found by a search that began in PBEsol, and a hydrogen-like model with a calculated band mass of 0.48 free-electron masses binds it by under 0.01 eV.", "At a charge of +2, it has 4 O at 2.30 to 2.35 Å.", "These energies put the crystal 13 meV per atom above its competing phases of other formulas, which is within the functional's error, so it is taken as level with them, which narrows the chemical potentials' range or fixes them. From its element at 0 K, whatever else that would form, it costs 0.49 eV less.", "No run was made at a negative charge, since the search stops where PBEsol shows no level of the defect's own for more electrons, so such a state isn't ruled out.", "O₂ is taken as no richer than at 1000 K and 1 bar, and all else is at 0 K. With the Fermi level less than 1.21 eV above the valence-band top its energy is below zero, so it would form until it had pushed the Fermi level back."]}, "run_times": {"this_property": ["Our DFT code, r²SCAN single point, 3 runs: from 8 s (12 atoms, 36 k-points) to 32 s (49 atoms, 1 k-point, charged cell) on 4 vCPUs (Intel Xeon), summing to 64 s.", "Our DFT code, HSE06 single point with band energies (12 atoms, 36 k-points, bands at 1 k-point): 40 s on 16 vCPUs (AMD EPYC).", "Our DFT code, r²SCAN single point with band energies (12 atoms, 100 k-points, bands at 4 k-points): 15 s on 4 vCPUs (Intel Xeon Platinum 8124M).", "Our DFT code, r²SCAN DFPT Γ-point phonons, permittivity and Born charges with their ground state (12 atoms, 4×4×4 k-mesh, further k-points of its own for the field's response): 95 s on 4 vCPUs (Intel Xeon 6975P-C).", "pydefect, finite-size charge corrections, 5 runs: 2 to 3 s each on 4 vCPUs (AMD EPYC), summing to 11 s.", "Its runs, timed or not, include those on the perfect crystal, and any on an element, but not those behind its hull of competing phases."]}}